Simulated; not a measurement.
{"formula": "MgCu2Ga3", "space_group": "Immm", "property": "Bader charges", "method": {"name": "r²SCAN, with Bader's analysis of the density", "program": "our DFT code", "known_error": "In our tests on over 100 crystals, our DFT code's and VASP's mean charges of an element differed by 0.01 e in the median, and by about 0.3 e at most, in perchlorates, where our DFT code's match a calculation with all the electrons."}, "notes": ["Sites are numbered by element in the order of the structure's list, and are given only where an element's atoms differ by 0.05 e or more.", "A Bader charge is not an oxidation state: in a salt it's usually smaller, and in an alloy it also counts how the atoms share the space.", "Our own script averages the atoms' charges, and gives any maximum of the density on a bond between two like atoms of a non-metal or metalloid to those atoms.", "Electrons between the atoms, as in an electride, count as an atom's unless the density has a maximum there."], "structure": {"cell": {"a": 3.887, "b": 7.866, "c": 12.186}, "sites": [["Mg", "4i", 0, 0, 0.376], ["Cu", "4g", 0, 0.3445, 0], ["Cu", "4j", 0.5, 0, 0.203], ["Ga", "4h", 0, 0.3416, 0.5], ["Ga", "8l", 0, 0.2087, 0.1777]], "relaxed_in": "r²SCAN", "starting_structure": "a calculated one from the Alexandria database"}, "values": {"mean_charges_e": {"Mg": 1.6, "Cu": -0.7, "Ga": -0.07}, "charges_of_unlike_sites_e": {"Cu1": -0.98, "Cu2": -0.42, "Ga1": 0.07, "Ga2": -0.14}, "mean_basin_volumes_Å3": {"Mg": 6.0, "Cu": 17.1, "Ga": 17.6}}, "ground_state": {"method": "r²SCAN", "program": "our DFT code", "energy_above_hull_meV_per_atom": 57, "magnetic_order": "none"}, "run_times": {"this_property": ["Our DFT code, r²SCAN single point with Bader charges (12 atoms, 540 k-points): 21 s on 16 vCPUs (AMD EPYC)."]}}